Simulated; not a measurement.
{"formula": "LaY2Cu2Al7", "space_group": "R-3m", "property": "surface energy and work function", "of": {"face": "(0 0 0 1)", "terminations": ["LaCu2, with 3 Al at 2.03 Å beneath it as cut", "3 Al, with Y at 1.61 Å beneath it as cut"]}, "method": {"name": "r²SCAN on a slab", "program": "dft", "known_error": "In our r²SCAN tests, work functions were 0.2 eV too low on average and up to 0.7 (37 faces of 16 crystals), and five elements' mean surface energies within 21% of measurement; compounds' are untested."}, "notes": ["The surface stress is rough: in our test on one face of a metal, it went from 0.8 to 1.9 N/m with the mesh and the thickness.", "The cut breaks 22.6 Cu–Al (2.56 to 2.61 Å), 22.6 La–Al (3.43 Å) and 3.8 La–Y (3.64 Å) bonds per nm², for the two new faces together.", "The slab's two sides differ, so its energy and stress are their means, and any pair of numbers is in the order of the terminations.", "The slab is bare and stoichiometric. A learned potential (PET-OMat) chose its cut and starting positions, from which r²SCAN relaxed it, with its middle held. A reconstruction may have been missed, and no other thickness was tried."], "values": {"mean_surface_energy_J_per_m2": 1.45, "work_function_eV": [3.36, 4.43], "mean_tensile_surface_stress_averaged_over_directions_N_per_m": 1.6, "outer_atoms_move_out_from_slab_middle_A": [{"Cu": -0.09, "La": 0.06}, {"Al": -0.03}]}, "structure": {"cell": {"a": 5.531, "c": 25.616}, "sites": [["La", "3a", 0, 0, 0], ["Y", "6c", 0, 0, 0.1421], ["Cu", "6c", 0, 0, 0.3354], ["Al", "3b", 0, 0, 0.5], ["Al", "18h", 0.1637, 0.8363, 0.254]], "relaxed_in": "r²SCAN", "starting_structure": "a calculated one from the Open Quantum Materials Database", "slab": {"atoms": 24, "thickness_A": 17.1, "surface_cell": {"a": 5.53, "b": 5.53, "gamma": 120.0}}}, "ground_state": {"method": "r²SCAN", "program": "dft", "energy_above_hull_meV_per_atom": 0, "magnetic_order": "none"}, "notes_on_the_results": {"notes": ["Another cut of this face gives 1.52 J/m²."]}, "run_times": {"this_property": ["The learned potential PET-OMat, first guess at the structure, which DFT may not use (12 atoms): 9 s on 4 vCPUs (Intel Xeon).", "The learned potential PET-OMat, screening and relaxations of candidate slabs, 4 runs (at most 112 atoms): from 35 s (1 face) to 3.9 min (12 faces) on 16 vCPUs, summing to 6.0 min.", "r²SCAN relaxation in a fixed cell, 5 runs (cell with vacuum): from 21 s (24 atoms, 49 k-points, 4 steps) to 1.8 min (72 atoms, 16 k-points, 5 steps) on 16 vCPUs (Intel Xeon), summing to 5.5 min.", "r²SCAN single point, 10 runs: from 17 s (24 atoms, 100 k-points, cell with vacuum) to 2.4 min (72 atoms, 30 k-points, cell with vacuum) on 16 vCPUs (Intel Xeon), summing to 9.8 min.", "Together these used 5.7 vCPU-hours.", "These runs were for 5 cuts of its faces together."]}}